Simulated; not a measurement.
{"material": "amorphous SiO₂/largely crystalline HfO₂ with an oxide layer of 75% Eu and 25% Pr", "family": "dipole layers between amorphous silica and largely crystalline hafnia", "design": {"dopant": "Eu", "codopant": "Pr", "share": 25}, "added_cations_1e14_per_cm2": {"Eu": 5.44, "Pr": 1.81}, "method": "Learned potentials made this structure. NEP89 quenched the two films, and PET-MAD relaxed them, and then, with every mass set to 25 u, melted the middle of the stack at 5000 K, held it at 3200 K for 4.5 ps, cooled it to 1400 K in 9 ps and then to 100 K, and relaxed it. r²SCAN in VASP at 420 eV (PAW, Γ point, dipole correction) then relaxed it for up to 12 steps, towards 0.12 eV/Å. Atoms tagged 0 stayed where the potentials put them, and those tagged 2 moved as one body. A threshold shift is the vacuum step of a blank, which is the same stack with a layer of HfO₂, less this stack's. The learned potential is poor for open 4f shells, so it melted Y in place of Eu, and only the DFT relaxation tells the two apart. There Eu is trivalent, with its 4f electrons held in the core, so their levels are left out of the gap. The learned potential is poor for open 4f shells, so it melted La in place of Pr, and only the DFT relaxation tells the two apart. There Pr is trivalent, with its 4f electrons held in the core, so their levels are left out of the gap. Our DFT code has no PAW file of Eu, Gd or Yb with 4f in the core, so VASP calculated these cells. The undoped ones are our DFT code's.", "check_against_measurements": "This method missed its check: for six elements, differences between mean shifts were 0.32 V off, where 0.25 was allowed and predicting no change gives 0.44. That supports a large change's direction, and not its size. The other quantities are unchecked. No measured shift was compared for Eu. No measured shift was compared for Pr.", "limits": "There is no silicon channel, gate metal or fixed charge, and the layer was put at the interface by hand. The potentials have no explicit long-range electrostatics. PET-MAD's energies favour large dipoles more than r²SCAN's do, so it probably exaggerates differences between layers. The slab's free faces can set its gap. The melt's height is fixed by an assumed volume for each oxide, which the added thickness mostly repeats.", "note": "This is one small glass. Its step scatters from glass to glass by 0.6 to 1.2 V, depending on the layer, so only the mean of many is a prediction. A state's shares are of its weight inside VASP's PAW spheres, and another division would give other shares.", "caution": "Some of these results are doubtful; see the notes after them.", "zero_of_the_shifts": "The blank only adds HfO₂ to HfO₂, which should shift nothing, yet its vacuum step lies 0.26 ± 0.05 V from that of the stack with no layer, for an unknown cause. So the zero of these shifts is unsure by about that much, and those from the blank were mostly more negative than the measured ones.", "threshold_shift_of_all_cells_V": {"mean": -0.383, "standard_error": 0.066, "cells": 128, "mean_from_the_stack_with_no_layer": -0.118}, "r2SCAN": {"vacuum_step_hafnia_less_silica_eV": -0.762, "slab_gap_eV": 3.941, "highest_filled_state_shares": {"O": 0.88, "Si": 0.0, "Hf": 0.04, "Eu": 0.09, "Pr": 0.0}, "lowest_empty_state_shares": {"O": 0.14, "Si": 0.0, "Hf": 0.86, "Eu": 0.0, "Pr": 0.0}, "threshold_shift_V": -0.604, "largest_force_left_eV_per_angstrom": 0.083, "dopants": {"Eu": {"effective_coordination_number": 5.84, "oxygen_bond_angstrom": 2.343, "share_of_its_oxygens_on_Si": 0.44, "share_of_its_oxygens_on_Hf": 0.59}, "Pr": {"effective_coordination_number": 4.65, "oxygen_bond_angstrom": 2.387, "share_of_its_oxygens_on_Si": 0.56, "share_of_its_oxygens_on_Hf": 0.33}}, "Si_O_Si_bridges": 42, "oxygens_on_one_Si": 12, "O_O_bonds": 0}, "structure_from_the_learned_potentials": {"cell_angstrom": [10.5, 10.5, 30.0], "elements": "O O O O O Si Si O Si Si Si Si O O O O O O Si O O O Si O Si Si O Si Si O O O O O O Si O O O O Si O O O O Si Si Si O O O Si Si Si O O O O O O O Si O O O Si O O Si Si O O Hf O O O Hf Hf O O O O Hf O O Hf O O Hf O Hf O O O Hf O O O O O Hf Hf O O O O O O O Hf O O O O O O O Hf Hf Hf Hf O O O O O Hf O O Hf Hf O O Hf Hf O O Hf Hf O Hf Hf O O O Eu O Eu O O O Eu O Pr Eu O Pr O O Eu Eu O O O", "tags": "00011101110100101100001110110011101000110001010010101100001001111000111112211211212111211122221112222112222221121112112221112222221211211211122111111111111111111111", "positions_angstrom": [[0.65, 7.372, 8.944], [7.923, 1.244, 9.173], [8.606, 9.774, 6.16], [3.013, 6.948, 16.709], [2.999, 10.354, 11.184], [7.558, 6.869, 10.35], [7.054, 9.508, 6.602], [6.116, 7.452, 10.893], [8.243, 2.837, 9.564], [5.016, 6.889, 12.016], [3.577, 5.791, 7.535], [9.403, 7.526, 14.498], [9.646, 9.429, 8.467], [1.666, 3.479, 5.608], [8.841, 7.936, 10.448], [0.365, 2.667, 7.706], [0.117, 3.706, 12.834], [1.862, 4.052, 10.879], [6.63, 6.561, 7.338], [2.725, 1.775, 7.229], [2.504, 6.864, 6.935], [7.392, 6.573, 8.782], [2.158, 2.39, 16.028], [0.911, 1.541, 11.495], [5.552, 3.227, 11.37], [6.426, 0.661, 8.91], [5.602, 0.165, 10.212], [7.602, 5.796, 12.978], [10.016, 9.482, 6.899], [9.395, 3.806, 5.835], [9.663, 3.103, 10.357], [7.886, 5.607, 11.34], [5.226, 0.076, 12.742], [0.58, 0.2, 6.716], [4.378, 2.08, 11.282], [1.262, 1.297, 7.719], [8.175, 3.65, 8.148], [7.003, 2.709, 5.908], [6.903, 3.081, 10.454], [3.581, 6.285, 11.465], [0.353, 3.848, 6.559], [1.536, 0.612, 9.148], [5.041, 6.431, 7.626], [6.323, 1.386, 16.353], [3.737, 4.37, 6.789], [5.177, 9.298, 13.806], [5.783, 1.675, 6.218], [3.136, 2.977, 6.224], [6.021, 3.295, 12.882], [4.432, 2.27, 5.491], [6.734, 9.189, 14.234], [7.929, 3.869, 6.561], [3.182, 4.984, 10.501], [1.491, 0.255, 10.702], [6.676, 9.743, 8.175], [6.801, 7.912, 6.433], [5.627, 1.62, 7.852], [6.175, 0.134, 5.776], [4.515, 8.14, 12.878], [0.434, 5.36, 7.176], [0.163, 8.031, 6.482], [10.184, 8.494, 9.666], [0.451, 9.447, 10.796], [5.968, 6.029, 13.048], [4.178, 9.456, 15.019], [0.928, 6.899, 7.389], [2.892, 5.455, 8.966], [7.207, 5.324, 6.451], [4.489, 0.499, 11.36], [0.505, 3.166, 11.397], [4.687, 4.354, 10.568], [0.579, 2.545, 16.446], [9.872, 3.212, 17.947], [1.47, 0.184, 22.496], [10.215, 8.29, 24.506], [6.66, 6.343, 20.761], [6.468, 7.98, 19.09], [3.218, 1.601, 22.98], [3.262, 1.088, 20.783], [2.474, 4.445, 18.549], [6.719, 0.231, 24.451], [2.45, 0.938, 15.417], [10.216, 6.85, 22.983], [10.008, 4.958, 16.948], [3.169, 3.965, 20.834], [8.612, 5.51, 20.278], [4.966, 7.964, 22.693], [7.026, 9.555, 20.225], [1.247, 0.309, 20.333], [10.268, 8.939, 17.176], [4.967, 9.437, 24.081], [8.478, 5.436, 22.497], [3.217, 0.232, 24.453], [8.464, 7.962, 22.695], [3.29, 2.634, 19.246], [5.015, 1.247, 18.746], [9.695, 9.132, 14.329], [6.713, 8.29, 24.509], [4.967, 2.715, 22.689], [6.718, 5.48, 24.452], [4.967, 4.187, 24.08], [1.53, 5.266, 20.224], [9.858, 9.716, 19.969], [10.22, 5.481, 24.457], [3.217, 5.482, 24.454], [3.218, 8.292, 24.507], [8.478, 0.184, 22.497], [1.469, 5.434, 22.497], [10.219, 0.23, 24.454], [10.377, 8.083, 18.94], [1.449, 1.746, 18.978], [8.468, 2.713, 22.694], [4.953, 6.497, 18.639], [8.398, 1.677, 18.637], [1.345, 6.708, 18.779], [1.466, 7.962, 22.696], [5.151, 3.758, 19.097], [3.134, 7.802, 18.636], [3.216, 6.852, 22.982], [6.715, 6.851, 22.983], [1.468, 9.437, 24.082], [6.616, 8.931, 17.42], [7.839, 4.342, 18.801], [10.239, 6.657, 20.827], [4.972, 0.188, 22.496], [10.219, 3.04, 24.504], [8.468, 9.436, 24.082], [6.716, 3.041, 24.506], [1.47, 2.713, 22.693], [1.47, 4.186, 24.082], [8.449, 0.595, 20.347], [3.22, 3.04, 24.506], [1.713, 8.991, 19.689], [4.784, 5.289, 20.368], [6.716, 1.603, 22.981], [10.266, 4.248, 19.784], [10.169, 1.508, 20.951], [8.471, 4.186, 24.081], [5.183, 0.142, 20.408], [6.674, 1.511, 20.908], [6.622, 2.732, 17.909], [10.219, 1.599, 22.98], [4.968, 5.437, 22.495], [3.217, 6.593, 20.712], [0.29, 6.716, 14.612], [4.358, 0.393, 16.669], [8.435, 7.034, 18.858], [3.815, 4.93, 16.849], [4.653, 8.866, 19.663], [8.472, 7.194, 13.171], [8.251, 1.0, 14.142], [7.087, 2.761, 14.694], [2.986, 9.442, 17.503], [1.816, 8.773, 15.667], [7.924, 5.481, 16.744], [8.3, 3.159, 16.577], [8.288, 10.039, 12.677], [3.415, 2.5, 17.125], [5.974, 4.222, 16.506], [8.127, 9.689, 16.091], [0.289, 4.503, 14.847], [8.13, 4.838, 14.186], [8.402, 7.404, 15.768], [2.395, 3.863, 15.284]]}, "structure_after_r2SCAN": {"cell_angstrom": [10.5, 10.5, 30.0], "elements": "O O O O O Si Si O Si Si Si Si O O O O O O Si O O O Si O Si Si O Si Si O O O O O O Si O O O O Si O O O O Si Si Si O O O Si Si Si O O O O O O O Si O O O Si O O Si Si O O Hf O O O Hf Hf O O O O Hf O O Hf O O Hf O Hf O O O Hf O O O O O Hf Hf O O O O O O O Hf O O O O O O O Hf Hf Hf Hf O O O O O Hf O O Hf Hf O O Hf Hf O O Hf Hf O Hf Hf O O O Eu O Eu O O O Eu O Pr Eu O Pr O O Eu Eu O O O", "tags": "00011101110100101100001110110011101000110001010010101100001001111000111112211211212111211122221112222112222221121112112221112222221211211211122111111111111111111111", "positions_angstrom": [[0.65, 7.372, 8.944], [7.923, 1.244, 9.173], [8.606, 9.774, 6.16], [2.49, 7.325, 16.65], [2.964, 10.386, 11.157], [7.504, 6.945, 10.336], [7.054, 9.508, 6.602], [6.041, 7.538, 10.834], [8.236, 2.841, 9.553], [4.895, 7.004, 11.942], [3.577, 5.791, 7.535], [9.091, 7.831, 14.44], [9.646, 9.429, 8.467], [1.666, 3.479, 5.608], [8.81, 7.969, 10.428], [0.365, 2.667, 7.706], [-0.026, 3.784, 12.771], [1.831, 4.074, 10.883], [6.63, 6.561, 7.338], [2.725, 1.775, 7.229], [2.504, 6.864, 6.935], [7.392, 6.573, 8.782], [1.739, 2.646, 15.877], [0.893, 1.581, 11.483], [5.488, 3.299, 11.25], [6.426, 0.661, 8.91], [5.639, 0.17, 10.244], [7.438, 5.971, 12.935], [10.016, 9.482, 6.899], [9.395, 3.806, 5.835], [9.649, 3.102, 10.318], [7.79, 5.685, 11.339], [5.088, 0.217, 12.72], [0.58, 0.2, 6.716], [4.334, 2.14, 11.055], [1.262, 1.297, 7.719], [8.175, 3.65, 8.148], [7.003, 2.709, 5.908], [6.885, 3.097, 10.422], [3.49, 6.328, 11.428], [0.353, 3.848, 6.559], [1.536, 0.612, 9.148], [5.041, 6.431, 7.626], [5.985, 1.658, 16.394], [3.737, 4.37, 6.789], [4.852, 9.43, 13.771], [5.783, 1.675, 6.218], [3.136, 2.977, 6.224], [5.833, 3.408, 12.778], [4.432, 2.27, 5.491], [6.374, 9.3, 14.282], [7.929, 3.869, 6.561], [3.134, 5.008, 10.494], [1.445, 0.278, 10.704], [6.676, 9.743, 8.175], [6.801, 7.912, 6.433], [5.627, 1.62, 7.852], [6.175, 0.134, 5.776], [4.359, 8.276, 12.748], [0.434, 5.36, 7.176], [0.163, 8.031, 6.482], [10.177, 8.498, 9.677], [0.454, 9.449, 10.785], [5.809, 6.147, 12.991], [3.73, 9.644, 14.859], [0.928, 6.899, 7.389], [2.892, 5.455, 8.966], [7.207, 5.324, 6.451], [4.426, 0.573, 11.283], [0.463, 3.198, 11.389], [4.667, 4.446, 10.465], [0.162, 2.839, 16.303], [9.545, 3.478, 17.91], [0.894, 0.577, 22.372], [9.639, 8.682, 24.382], [6.094, 6.772, 20.67], [5.913, 8.344, 19.0], [2.642, 1.994, 22.856], [2.681, 1.47, 20.645], [1.824, 4.744, 18.421], [6.143, 0.624, 24.327], [2.03, 1.198, 15.25], [9.64, 7.242, 22.859], [9.624, 5.237, 16.962], [2.618, 4.36, 20.701], [8.056, 5.891, 20.197], [4.39, 8.357, 22.568], [6.462, 9.949, 20.089], [0.665, 0.696, 20.227], [9.828, 9.321, 17.115], [4.391, 9.83, 23.957], [7.902, 5.828, 22.373], [2.641, 0.625, 24.328], [7.888, 8.354, 22.571], [2.733, 2.998, 19.139], [4.514, 1.641, 18.686], [9.395, 9.419, 14.216], [6.137, 8.683, 24.385], [4.39, 3.108, 22.565], [6.142, 5.873, 24.328], [4.391, 4.58, 23.956], [0.968, 5.638, 20.106], [9.305, 10.102, 19.86], [9.644, 5.874, 24.332], [2.641, 5.875, 24.33], [2.642, 8.684, 24.383], [7.902, 0.577, 22.373], [0.893, 5.827, 22.373], [9.643, 0.622, 24.33], [9.86, 8.459, 18.879], [0.812, 2.172, 18.882], [7.891, 3.106, 22.57], [4.405, 6.875, 18.558], [7.941, 2.063, 18.61], [0.812, 7.088, 18.701], [0.89, 8.355, 22.572], [4.52, 4.17, 18.922], [2.587, 8.18, 18.547], [2.639, 7.245, 22.858], [6.138, 7.244, 22.859], [0.891, 9.83, 23.958], [6.073, 9.252, 17.318], [7.189, 4.72, 18.841], [9.679, 7.058, 20.723], [4.396, 0.581, 22.372], [9.643, 3.433, 24.38], [7.891, 9.829, 23.958], [6.139, 3.434, 24.381], [0.894, 3.105, 22.568], [0.893, 4.579, 23.957], [7.892, 0.956, 20.269], [2.643, 3.433, 24.382], [1.154, 9.382, 19.594], [4.228, 5.679, 20.264], [6.14, 1.996, 22.857], [9.706, 4.639, 19.724], [9.604, 1.881, 20.852], [7.894, 4.579, 23.957], [4.632, 0.515, 20.304], [6.119, 1.899, 20.797], [6.152, 3.096, 17.907], [9.642, 1.992, 22.856], [4.392, 5.83, 22.371], [2.67, 6.968, 20.603], [-0.01, 7.047, 14.558], [3.972, 0.638, 16.581], [7.902, 7.396, 18.756], [3.359, 5.265, 16.796], [4.114, 9.252, 19.546], [8.184, 7.443, 13.102], [7.864, 1.145, 14.236], [6.771, 2.994, 14.722], [2.451, 9.814, 17.43], [1.329, 9.143, 15.564], [7.513, 5.825, 16.751], [7.916, 3.498, 16.624], [7.801, 10.189, 12.673], [2.896, 2.736, 17.063], [5.561, 4.478, 16.431], [7.75, 10.07, 16.076], [-0.095, 4.784, 14.773], [7.979, 5.049, 14.146], [8.09, 7.707, 15.694], [2.047, 4.107, 15.152]]}, "notes_on_the_results": {"known_limit": "Where our DFT code holds a lanthanide's 4f shell in the core, it uses pslibrary's PAW files with an added f projector. That projector was set by agreement with VASP, so a repeat in VASP isn't wholly independent. "}, "run_times": ["melt and quench of 2 cells with the learned potential PET-MAD, 64 runs (164 atoms): 2,054 to 5,279 s each on 4 vCPUs (AMD EPYC, Intel Xeon).", "r²SCAN relaxation in VASP, 128 runs (164 atoms): 1,186 to 5,922 s each on 16 vCPUs (AMD EPYC, Intel Xeon).", "HSE06 single point in VASP, 4 runs (164 atoms): 1,214 to 2,394 s each on 16 vCPUs (AMD EPYC)."]}